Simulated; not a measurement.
{"formula": "La3Pd7Ga4", "space_group": "C2/m", "property": "plasma frequency and Fermi velocity", "method": {"name": "r²SCAN", "program": "The DFT code and BoltzTraP2 26.3.1", "known_error": "In our tests on 28 metals, its plasma frequencies missed the measured ones by 13% in the median and were mostly too high, most of all in the magnets Fe and FeSn, at 1.7 and 2.6 times the measured."}, "notes": ["BoltzTraP2 interpolated the bands from 4591 irreducible k-points. The sums over the Fermi surface are at 300 K, without spin–orbit coupling. The plasma frequency is Drude's, unscreened. All electrons are taken to have one mean free path λ, which isn't calculated. Correlations that make electrons heavier are left out."], "values": {"plasma_frequency_eV": 3.26, "rms_fermi_velocity_1e5_m_per_s": 4.15, "resistivity_times_mean_free_path_1e-16_ohm_m2": 20.6, "lowest_plasma_frequency_eV": 2.45, "highest_plasma_frequency_eV": 4.03, "resistivity_times_mean_free_path_along_best_axis_1e-16_ohm_m2": 14.3, "resistivity_times_mean_free_path_along_worst_axis_1e-16_ohm_m2": 32.2}, "structure": {"cell": {"a": 16.143, "b": 4.319, "c": 9.423, "beta": 124.89}, "sites": [["La", "2a", 0, 0, 0], ["La", "4i", 0.3281, 0, 0.3178], ["Pd", "2c", 0, 0, 0.5], ["Pd", "4i", 0.1279, 0, 0.8637], ["Pd", "4i", 0.3045, 0, 0.6694], ["Pd", "4i", 0.492, 0, 0.7213], ["Ga", "4i", 0.1228, 0, 0.3959], ["Ga", "4i", 0.3246, 0, 0.966]], "relaxed_in": "r²SCAN", "starting_structure": "a calculated one from the Alexandria database"}, "ground_state": {"method": "r²SCAN", "program": "dft", "energy_above_hull_meV_per_atom": 19, "magnetic_order": "none"}, "notes_on_the_results": {"notes": ["The plasma frequency is 4.03 eV along b, 3.10 at 24° from [101] and 2.45 at 11° from [10−1], with a root mean square of 3.26. On their own k-mesh, these sums have 0.45 states per eV and atom at the Fermi level.", "The resistivity times λ is 14.3 × 10⁻¹⁶ Ω m² along b, 22.4 at 26° from [101] and 32.2 at 9° from [10−1], with a harmonic mean of 20.6."]}, "run_times": {"this_property": ["r²SCAN single point with band energies, 15 runs (14 atoms, 189 k-points): from 20 s (bands at 85 k-points) to 66 s (bands at 783 k-points) on 16 vCPUs (AMD EPYC), summing to 12 min.", "BoltzTraP2, band interpolation and Boltzmann transport, 4 runs (14 atoms, 8 bands): from 2 s (85 irreducible k-points) to 14 s (1,566 irreducible k-points) on 4 vCPUs (AMD EPYC), summing to 23 s.", "BoltzTraP2, band interpolation and Boltzmann transport (14 atoms, 8 bands, 4,591 irreducible k-points): 52 s on 32 vCPUs (AMD EPYC).", "Together these used 3.6 vCPU-hours."]}}